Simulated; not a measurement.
{"formula": "Cu4AuZn", "space_group": "P6/mmm", "property": "optical response and colour of a metal", "method": {"name": "r²SCAN", "program": "dft", "known_error": "In our tests on 21 metals, its reflectance near 633 nm missed the measured one by 4 percentage points in the median, but by 19 to 28 in copper, TiN and AuAl₂, and in an earlier test by 38 in VN."}, "notes": ["The spectrum is that of independent particles, without local fields or spin–orbit coupling. The free electrons' damping isn't calculated, but taken as 0.1 eV. The transitions between bands are smeared by 0.1 eV, and their lifetimes, which would smooth peaks and dips, are left out.", "A reflectance is a flat surface's at normal incidence, and the colour is that of its mirror reflection in daylight. They and ε are means over polarisations. The film is free-standing and has that mean ε, and the sunlight is AM1.5G. The sphere is far smaller than the wavelength, and a value for a range is a mean over photon energy.", "r²SCAN puts the filled d bands of Cu too high, so any transitions from them begin too low, in a true metal by some tenths of an eV.", "The lowest plasmon is taken as the first energy at which ε₁ rises through zero with an ε₂ under 2, or under 5 if that zero is sharp. The strongest peak of energy loss can lie far higher. Over 8 eV ε₁ often grazes zero, so the plasmon can be many eV wide, and another zero could have counted. Its energy hasn't been tested against measurement."], "structure": {"cell": {"a": 4.171, "c": 5.15}, "sites": [["Cu", "4h", "1/3", "2/3", 0.2563], ["Au", "1a", 0, 0, 0], ["Zn", "1b", 0, 0, 0.5]], "relaxed_in": "r²SCAN", "starting_structure": "a calculated one from the Alexandria database"}, "values": {"unscreened_plasma_energy_of_free_electrons_eV": 8.09, "polarisation_of_plasmon_and_onset": "none, as they are those of the mean ε", "lowest_plasmon_eV": 12.71, "interband_onset_eV": null, "reflectance_percent": {"450 nm": 56, "550 nm": 69, "633 nm": 79, "650 nm": 80}, "permittivity_at_633_nm": {"ε1": -13, "ε2": 7.3}, "interband_ε2": {"0.5 eV": 46, "0.75 eV": 27, "1 eV": 14, "1.25 eV": 10, "1.5 eV": 9.5, "2 eV": 6.4, "3 eV": 7.6, "5 eV": 5.3}, "plasmonic_quality_−ε1/ε2_at_633_nm": 1.8, "colour_CIELAB": {"L*": 86, "a*": 5, "b*": 12, "C*": 13}, "sunlight_absorbed_by_an_opaque_piece_percent": 21, "daylight_through_a_10_nm_film_percent": 43, "width_of_hyperbolic_range_eV": 0.0, "absorption_of_a_small_sphere_in_water_um2_per_um3": {"400 to 700 nm": 27, "700 to 1350 nm": 1.9}, "mean_interband_ε2_from_800_to_2500_nm": 19}, "ground_state": {"method": "r²SCAN", "program": "dft", "energy_above_hull_meV_per_atom": 54, "magnetic_order": "none"}, "notes_on_the_results": {"notes": ["The mean ε₁ first rises through zero at 7.32 eV, but with an ε₂ of 3.5 that is too damped to count as a plasmon. With such a loss a zero counts only if its width is under a fifth of its energy, and this one's width is 4.49 eV. The lowest zero that is sharp, or has little loss, is the plasmon at 12.71 eV.", "Up to 8 eV, the mean ε₂ of the transitions between bands has a local peak of 8.7 at 2.8 eV. It is already over 1 at 0.3 eV, the lowest energy that is looked at, so no onset is given. A clear window, in which it stays under 1 just above the plasmon, is looked for only where the plasmon lies under 5 eV.", "At 633 nm, depending on the polarisation, it reflects 81% across c and 75% along c, a contrast of 6 points.", "The absorption of a small sphere of it in water has no strong, clear peak between 0.5 and 5 eV, but rises to 92 μm² per μm³ by 5 eV. The sphere's plasmon needs ε₁ near −3.5 and a small ε₂.", "From 7.92 eV to 7.98 eV, ε₁ is negative for one polarisation and positive for another. But to count as hyperbolic it has to be larger in size than ε₂ in both, and no such range is 0.05 eV wide. Within that stretch it comes nearest at 7.94 eV, where ε is −0.05 + 3.9i across c and 0.05 + 3.6i along c.", "The remaining notes are on the crystal's structure and ground state.", "Another structure of this formula, one from Alexandria in space group P2_1/m, lies 45 meV per atom below the crystal."]}, "run_times": {"this_property": ["r²SCAN single point with independent-particle optics (6 atoms, 1,089 k-points, 82 bands, k·p interpolation between the k-points): 80 s on 4 vCPUs (Intel Xeon)."]}}